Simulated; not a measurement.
{"formula": "LaYNi2Ga2", "space_group": "P-3m1", "property": "orbital make-up of the electronic states", "method": {"name": "r²SCAN, with Löwdin's projections of the states", "program": "our DFT code", "known_error": "In our tests on 61 crystals, our DFT code and VASP agreed within 0.05 eV on a centre and 1 point on a share nine times in ten, but another choice of orbitals often changes a share by 10 to 60% of itself, and typically moves a centre by 0.1 eV, or by 0.3 for an early metal's d and 0.7 for a metal's p."}, "notes": ["Our DFT code projects the states on free atoms' orbitals, made orthogonal by Löwdin's method, and our own script averages over energy, so counts and shares are approximate.", "A shell's centre is the mean energy of the middle 80% of its filled states, over all its element's atoms, and its marks are the means around their 10% and 90% points. Its count includes its share of the bonds, so a formally empty shell has one too.", "Energies are from the Fermi level, and states are counted down to −12 eV, or −17 for La 5d, Y 4d, Ga 4s and Ga 4p. A shell may have gaps between its marks, so its centre is a mean and needn't be a level. Weight in a distant band can pull a mark far out, and the centre too.", "Densities of states are of both spins, and are converged to about 5%, except beside narrow peaks and in dips. Those at the Fermi level are averaged over about 0.1 eV, so beside a steep edge they take in its tail.", "The rest of the states lies in shells that aren't named, such as most elements' outer s, or in no orbital, as between the atoms. Most metals' empty p shells aren't projected on, so their neighbours' counts and shares take in part of that weight.", "The d shells of La and Y are wide enough to take in part of the neighbours' states, so their weight in the filled states and at the Fermi level can be too high.", "The f shell of La is empty in the free atom, so its count is mixed in from other states, and its weight in the filled states and at the Fermi level depends much on the projection."], "structure": {"cell": {"a": 4.269, "c": 7.553}, "sites": [["La", "1a", 0, 0, 0], ["Y", "1b", 0, 0, 0.5], ["Ni", "2d", "1/3", "2/3", 0.2787], ["Ga", "2d", "1/3", "2/3", 0.7244]], "relaxed_in": "r²SCAN", "starting_structure": "a calculated one from the Alexandria database"}, "values": {"filled_shells": {"La 5d": {"electrons_per_atom": 2.1, "centre_eV": -2.17, "lower_mark_eV": -6.1, "upper_mark_eV": -0.3}, "La 4f": {"electrons_per_atom": 0.2, "centre_eV": -1.35, "lower_mark_eV": -3.7, "upper_mark_eV": -0.2}, "Y 4d": {"electrons_per_atom": 2.1, "centre_eV": -2.5, "lower_mark_eV": -6.4, "upper_mark_eV": -0.4}, "Ni 3d": {"electrons_per_atom": 8.8, "centre_eV": -1.79, "lower_mark_eV": -2.5, "upper_mark_eV": -1.1}, "Ga 4s": {"electrons_per_atom": 1.2, "centre_eV": -6.52, "lower_mark_eV": -7.6, "upper_mark_eV": -3.3}, "Ga 4p": {"electrons_per_atom": 2.4, "centre_eV": -2.13, "lower_mark_eV": -4.1, "upper_mark_eV": -0.3}}, "states_at_the_fermi_level_per_eV_per_atom": 1.01, "mean_states_per_eV_per_atom_in_ranges_from_the_fermi_level": {"−1.5 to 0 eV": 0.83, "−0.3 to 0 eV": 0.72, "0 to 0.3 eV": 1.08, "0 to 1.5 eV": 0.71}, "shares_at_the_fermi_level_percent": {"Ga 4p": 36, "Ni 3d": 23, "La 5d": 17, "Y 4d": 14, "La 4f": 2, "Ga 4s": 1, "the rest": 7}, "states_at_the_fermi_level_per_eV_per_atom_of_its_element": {"La 5d": 1.04, "La 4f": 0.14, "Y 4d": 0.83, "Ni 3d": 0.69, "Ga 4s": 0.025, "Ga 4p": 1.1}}, "ground_state": {"method": "r²SCAN", "program": "our DFT code", "energy_above_hull_meV_per_atom": 62, "magnetic_order": "none"}, "notes_on_the_results": {"notes": ["Within 1.5 eV of the Fermi level the density of states, per eV and atom and averaged over about 0.1 eV, is highest (2.84) at the lower end of that range. Within 1.5 eV of the Fermi level it is lowest (0.32) at +0.80 eV."]}, "run_times": {"this_property": ["Our DFT code, r²SCAN single point with density of states (6 atoms, 500 k-points, 2,916-point k-mesh for the density of states): 13 s on 16 vCPUs (AMD EPYC)."]}}